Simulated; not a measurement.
{"formula": "Sc2Ir12P7", "space_group": "P-6", "property": "Mössbauer parameters", "of": {"nucleus": "193Ir"}, "method": {"name": "r²SCAN", "program": "dft", "known_error": "These runs use's own PAW data, which differ from the ground state's."}, "notes": ["Spin–orbit coupling is left out, which can move the gradients at and beside Ir. In our tests it moved some heavy elements' by next to nothing, and Bi's in Bi₂Se₃ by over half."], "structure": {"cell": {"a": 9.614, "c": 3.818}, "sites": [["Sc", "1a", 0, 0, 0], ["Sc", "1d", "1/3", "2/3", 0.5], ["Ir", "3j", 0.1292, 0.4063, 0], ["Ir", "3j", 0.4, 0.2269, 0], ["Ir", "3k", 0.0487, 0.7956, 0.5], ["Ir", "3k", 0.5066, 0.0568, 0.5], ["P", "1e", "2/3", "1/3", 0], ["P", "3j", 0.0784, 0.6134, 0], ["P", "3k", 0.2584, 0.0487, 0.5]], "relaxed_in": "r²SCAN", "starting_structure": "a guess, made by putting other elements into another crystal's structure, and relaxing or resizing it with learned potentials"}, "values": {"sites": {"Ir1": {"isomer_shift_mm_per_s": -0.44, "quadrupole_splitting_mm_per_s": -1.17, "Vzz_1e21_V_per_m2": -7.56, "asymmetry": 0.06, "Vzz_axis": "at right angles to c"}, "Ir2": {"isomer_shift_mm_per_s": -0.85, "quadrupole_splitting_mm_per_s": -0.89, "Vzz_1e21_V_per_m2": -5.46, "asymmetry": 0.62, "Vzz_axis": "at right angles to c (towards a neighbouring P)"}, "Ir3": {"isomer_shift_mm_per_s": -0.31, "quadrupole_splitting_mm_per_s": -1.77, "Vzz_1e21_V_per_m2": -11.0, "asymmetry": 0.48, "Vzz_axis": "at right angles to c"}, "Ir4": {"isomer_shift_mm_per_s": -1.47, "quadrupole_splitting_mm_per_s": 0.92, "Vzz_1e21_V_per_m2": 5.8, "asymmetry": 0.41, "Vzz_axis": "along c"}}, "mean_isomer_shift_mm_per_s": -0.77}, "ground_state": {"method": "r²SCAN", "program": "dft", "energy_above_hull_meV_per_atom": 60, "magnetic_order": "none"}, "notes_on_the_results": {"notes": ["The parameters are for atoms at rest. Velocities are for the γ ray of 73 keV. The splitting has the sign of eQVzz, for the ground level's tabulated quadrupole moment Q of +751 mb (Stone, IAEA, INDC(NDS)-0833, 2021). A site's number counts its element's sites in the structure's order.", "By Löwdin's projections in the DFT code, Ir1's d orbitals hold 8.10 electrons, and dxy + dx²−y² − (dxz + dyz)/2 − dz² is +0.15, with z along the axis of Vzz; Ir3's d orbitals hold 8.10 electrons, and dxy + dx²−y² − (dxz + dyz)/2 − dz² is +0.17, with z along the axis of Vzz; Ir4's d orbitals hold 8.12 electrons, and dxy + dx²−y² − (dxz + dyz)/2 − dz² is +0.07, with z along the axis of Vzz. These counts move charge from anions to cations, so they compare only between sites with like neighbours, and to about 0.03 electron. A positive imbalance makes Vzz more positive, but uneven p orbitals, which aren't counted, often outweigh it.", "The isomer shift is against Ir metal, from the density at the nucleus by a straight line that is fitted to the measured shifts of 7 sites. So few sites make the known error itself unsure, and five of them are complex ions, which we calculated in salts of our own choice."]}, "run_times": {"this_property": ["r²SCAN single point with electric field gradients (21 atoms, 833 k-points): 4.3 min on 4 vCPUs (Intel Xeon).", "r²SCAN single point with electric field gradients on a coarser k-mesh as a check (21 atoms, 325 k-points): 1.8 min on 4 vCPUs (Intel Xeon).", "r²SCAN single point (21 atoms, 325 k-points): 41 s on 16 vCPUs (Intel Xeon).", "Together these used 35 vCPU-minutes."]}}